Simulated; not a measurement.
{"formula": "Ba2MgGa7", "space_group": "P-4m2", "property": "electric field gradients and quadrupole couplings", "method": {"name": "r²SCAN", "program": "dft", "known_error": "In our tests on 74 crystals, 83 quadrupole couplings of various elements lay typically 10% from the measured ones, and within 25% four times in five, though small ones can be far off."}, "notes": ["The gradients are for atoms at rest. Vzz is the tensor's principal value of largest size. A coupling is the size of eQVzz/h, for the isotope's tabulated quadrupole moment Q (Stone, IAEA, INDC(NDS)-0833, 2021). A site's number counts its element's sites in the structure's order."], "caution": "Some of these results are doubtful; see the notes after them.", "structure": {"cell": {"a": 4.553, "c": 11.084}, "sites": [["Ba", "2g", 0, 0.5, 0.2598], ["Mg", "1a", 0, 0, 0], ["Ga", "1b", 0.5, 0.5, 0], ["Ga", "1c", 0.5, 0.5, 0.5], ["Ga", "1d", 0, 0, 0.5], ["Ga", "2g", 0, 0.5, 0.6263], ["Ga", "2g", 0, 0.5, 0.8624]], "relaxed_in": "r²SCAN", "starting_structure": "a calculated one from the Alexandria database"}, "values": {"sites": {"Ba": {"Vzz_1e21_V_per_m2": 4.98, "asymmetry": 0.74, "isotope": "137Ba", "quadrupole_coupling_size_MHz": 28.4, "highest_NQR_line_MHz": 15.4}, "Mg": {"Vzz_1e21_V_per_m2": -1.4, "asymmetry": 0.0, "isotope": "25Mg", "quadrupole_coupling_size_MHz": 6.73, "highest_NQR_line_MHz": 2.02}, "Ga1": {"Vzz_1e21_V_per_m2": -2.27, "asymmetry": 0.0, "Vzz_axis": "along c", "isotope": "69Ga", "quadrupole_coupling_size_MHz": 9.39, "highest_NQR_line_MHz": 4.69}, "Ga2": {"Vzz_1e21_V_per_m2": -5.9, "asymmetry": 0.0, "Vzz_axis": "along c", "isotope": "69Ga", "quadrupole_coupling_size_MHz": 24.4, "highest_NQR_line_MHz": 12.2}, "Ga3": {"Vzz_1e21_V_per_m2": -6.45, "asymmetry": 0.0, "Vzz_axis": "along c", "isotope": "69Ga", "quadrupole_coupling_size_MHz": 26.7, "highest_NQR_line_MHz": 13.3}, "Ga4": {"Vzz_1e21_V_per_m2": -0.31, "asymmetry": 0.68, "Vzz_axis": "along c (towards a neighbouring Ga)", "isotope": "69Ga", "quadrupole_coupling_size_MHz": 1.3, "highest_NQR_line_MHz": 0.697}, "Ga5": {"Vzz_1e21_V_per_m2": -3.95, "asymmetry": 0.65, "Vzz_axis": "at right angles to c", "isotope": "69Ga", "quadrupole_coupling_size_MHz": 16.3, "highest_NQR_line_MHz": 8.71}}}, "ground_state": {"method": "r²SCAN", "program": "dft", "energy_above_hull_meV_per_atom": 0, "magnetic_order": "none"}, "notes_on_the_results": {"notes": ["At Ga4, a coarser mesh of k-points changes the gradient by 10%.", "By Löwdin's projections, Ga2's p orbital along the axis of Vzz holds 0.74 electrons, and the two across it 0.61 each on average; Ga3's p orbital along the axis of Vzz holds 0.74 electrons, and the two across it 0.60 each on average; Ga5's p orbital along the axis of Vzz holds 0.98 electrons, and the two across it 0.75 each on average. These counts move charge from anions to cations, so they compare only between sites with like neighbours, and to about 0.03 electron. In our tests such counts followed large changes of a gradient, but not always those of about 10%.", "At Ba and Mg, a coarser mesh of k-points may change the gradient by up to a quarter, or by 0.04 × 10²¹ V/m² where it is small."]}, "run_times": {"this_property": ["r²SCAN single point with electric field gradients (10 atoms, 1,620 k-points): 23 s on 16 vCPUs (AMD EPYC).", "r²SCAN single point with electric field gradients (10 atoms, 784 k-points): 43 s on 4 vCPUs (AMD EPYC).", "r²SCAN single point (10 atoms, 384 k-points): 36 s on 4 vCPUs (AMD EPYC).", "Together these used 11 vCPU-minutes."]}}